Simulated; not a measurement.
{"fragment": "RuCl2(CO)2", "formula": "RuC2O2Cl2", "covered_by": "O*, 10 in the cell, or 9.8 a nm²", "face": "Ru(0001)", "about": "Part of a network of reactions for the thermal atomic layer deposition of Ru on itself. The slab was cut from the crystal at rev-vdW-DF2's lattice (a = 2.711, c = 4.276 Å), and is 6.4 Å thick, with its lowest 50% of atoms held. In rev-vdW-DF2's tests of this slab with Cl, CO and an adatom, a finer k-mesh than the energies' moved an energy of adsorption by up to 0.01 eV (0.5%), a wider cell (where the site was the same) by 0.01 eV (0.6%), and more held layers by 0.07 eV (3.3%), where the percentages are of those energies' mean size.", "method": "Plane-wave PAW DFT in our DFT code. rev-vdW-DF2 made the structures and vibrations, from starts that learned potentials proposed, and r²SCAN+rVV10, optB88-vdW and RPBE are single points on those structures. optB88-vdW is close kin to rev-vdW-DF2, so their agreement shows little. RPBE has no dispersion, so it binds large fragments too weakly, to the slab and to each other. A star marks what is adsorbed. Energies are electronic, with no zero-point energy unless they say so. PET-MAD ran with D3 dispersion. The slab is Ru64, with its lowest 32 atoms held, in a cell of 1.02 nm² by 22.5 Å, with a dipole correction. Its k-mesh is 2×2 shifted for structures and 3×3 shifted for energies, which are extrapolated from a Gaussian smearing of 0.2 eV. Each energy had a search for lower electronic states. rev-vdW-DF2's also tested for a magnet, and the other methods have spin only where it found one. In a bond or a structure the slab's atoms are marked (s) and the layer's (l), and z is from the slab's highest atom under the layer alone. Atoms count as bonded within 1.22 times the sum of their covalent radii plus 0.1 Å, and hollows of different stacking aren't told apart. Wavenumbers are with the slab held still, so by the reduced mass the stretch of a bond to one of its atoms is too low, by up to about half where that atom is much the lighter. The layer is held still too, so the stretch of a heavy atom's bond to one of its light atoms can be several times too low. The layer's copies are spectators, and whatever the equation names is added to them. Every structure has that same count, which stay whole on the slab but are arranged anew, and its energy is taken against the layer alone, as its own search arranged it, which needn't be the lowest way. What is added can squeeze the spectators into the rest of a small cell, which can cost more than on a wide face at this coverage. Only a metal atom that is added, bare or in a complex, may bond to spectators, and not if one of its ligands is their like. Any other bond to one counts as another species, and so as another step. Whether such a layer would form, or last at a process's temperature, isn't tested here.", "the_layer_alone_in_rev-vdW-DF2": {"copies_by_their_bonds": {"O to 3 Ru": 10}}, "known_errors": ["Against 9 binding energies of H, O and small molecules on Ru, Rh and Ir, derived from measurements, the mean absolute error was 0.33 eV (29% of the mean size) in rev-vdW-DF2, 0.49 (43%) in r²SCAN+rVV10, 0.33 (29%) in optB88-vdW and 0.29 (25%) in RPBE. In rev-vdW-DF2, all of them were too strong. RPBE's error is mostly that of NH₃ and two alkanes, which it binds too weakly or not at all. In rev-vdW-DF2, 7 differences between them of over 0.2 eV (0.61 on average) were 25% off, and 100% had the right sign. So rev-vdW-DF2 missed our pass mark (0.2 eV and 25%, with differences under 50% off and 85% right in sign). Trends between faces are barely tested. No measured case had a halogen, a precursor or a large ligand, or was on Mo or a compound.", "In all 26 whole reactions that were checked against tabulated enthalpies (of metal halides, carbonyls and RuO₄), all four methods put the way from the gaseous precursor to the film too far uphill, by a mean 1.6 to 1.9 eV a molecule (47% to 57% of the mean size). Their spread doesn't show this error, and how it's shared among the steps is unknown.", "That check is of clean faces. Among spectators only two values were checked, water's binding among O on Ru and CO's barrier to burning among O on Rh (with 0.44 of a layer, against the measured 0.5), and the mean absolute error was 0.18 eV (20% of the mean size) in rev-vdW-DF2, 0.33 (37%) in r²SCAN+rVV10, 0.18 (21%) in optB88-vdW and 0.27 (30%) in RPBE. These are too few for a pass.", "A lower arrangement may exist. A fragment that is no step's reactant has seldom had such a start.", "Of 161 random states and tops on covered faces, a search twice as long from another seed found one lower by over 0.1 eV for 29 (18%), by 1.12 eV at most, and only a higher one for 25. It found one for 1 of the 2 that had none.", "In 14 random cases with no spin in the narrower cells, VASP's r²SCAN+rVV10 gave the saddles' heights over their two ends within 0.008 eV of this program's on average (1.0% of their mean size), and 0.04 eV at worst."], "search": "The learned potential PET-MAD relaxed 56 starts, and then 32 changes to the lowest. Some were set aside, as it broke up (1 start). Another learned potential relaxed the lowest again. DFT relaxed 5 of the proposed structures.", "reaction": "Ru(solid) + 2 CH4(g) + 2 H2O(g) + 2 HCl(g) → RuCl2(CO)2* + 7 H2(g)", "its_energy_eV": {"covered": {"rev-vdW-DF2": 2.3, "r²SCAN+rVV10": 2.29, "optB88-vdW": 1.91, "RPBE": 4.22, "range": "2.31 eV, 86% of their mean size (0.39 eV without RPBE)", "signs": "agree"}, "clean": {"rev-vdW-DF2": -0.18, "r²SCAN+rVV10": -0.19, "optB88-vdW": -0.42, "RPBE": 1.68}}, "rise_from_the_clean_face_eV": {"rev-vdW-DF2": 2.48, "r²SCAN+rVV10": 2.48, "optB88-vdW": 2.34, "RPBE": 2.54, "range": "0.20 eV, 8% of their mean size (0.14 eV without RPBE)", "signs": "agree"}, "in_rev-vdW-DF2": {"bonded": "Ru to 1 Ru; Cl to 1 Ru (×2)", "bonded_on_the_clean_face": "Ru to 3 Ru; C to 1 Ru (×2); Cl to 2 Ru (×2)", "bonds_to_the_slab_Å": {"Ru1–Ru(s)": [2.69], "Cl6–Ru(s)": [2.4], "Cl7–Ru(s)": [2.4]}, "own_bonds_Å": {"Ru1–C2": 1.86, "C2–O3": 1.15, "Ru1–C4": 1.86, "C4–O5": 1.15, "Ru1–Cl6": 2.42, "Ru1–Cl7": 2.42}, "bader_charge_e": -0.38, "bader_charges_e": {"Ru1": 0.69, "C2": 0.96, "O3": -1.07, "C4": 0.96, "O5": -1.07, "Cl6": -0.42, "Cl7": -0.42}, "work_function_eV": {"the_layer_alone": 6.38, "with_it": 6.23}, "wavenumbers_cm-1": "20 46 64 87 106 121 128 135 164 227 233 257 278 431 467 469 513 530 605 1970 2020", "to_the_nearest_spectators_Å": ["C2–O(l) 2.65", "C4–O(l) 2.68", "Cl6–O(l) 3.05"], "structure_Å": "Ru1 0.00 0.00 2.51; C2 0.32 1.70 3.20; O3 0.50 2.66 3.83; C4 1.68 -0.44 3.19; O5 2.63 -0.67 3.80; Cl6 -0.67 -2.31 2.27; Cl7 -2.36 0.48 2.27; Ru(s) 0.63 0.32 -0.08; Ru(s) -0.71 -2.05 -0.11; Ru(s) -2.09 0.33 -0.11; O(l) 0.64 3.35 1.16; O(l) 3.26 -1.21 1.16; O(l) 1.90 -3.54 1.18"}, "run_times": ["a search for a fragment's layers with the learned potential PET-MAD (82 atoms): 707 s on 16 vCPUs (AMD EPYC).", "anneals by molecular dynamics, and relaxations with a learned potential, and not DFT (74 atoms): 107 s on one shared H100.", "relaxations with a learned potential, and not DFT, 2 runs (74 to 81 atoms): 1 to 2 s each on one shared H100.", "rev-vdW-DF2 relaxation of a slab in our DFT code, 9 runs (74 to 81 atoms): 36 to 285 s each on 16 vCPUs (AMD EPYC, Intel Xeon).", "rev-vdW-DF2 single point on a slab in our DFT code, with a search for lower electronic states, 3 runs (74 to 81 atoms): 18 to 236 s each on 16 vCPUs (AMD EPYC).", "a search for a fragment's poses with the learned potential PET-MAD (71 atoms): 503 s on 16 vCPUs (AMD EPYC).", "a search for a fragment's poses among spectators with the learned potential PET-MAD (81 atoms): 231 s on 16 vCPUs (Intel Xeon).", "r²SCAN+rVV10 single point on a slab in our DFT code, with a search for lower electronic states, 2 runs (74 to 81 atoms): 125 to 136 s each on 16 vCPUs (AMD EPYC).", "optB88-vdW single point on a slab in our DFT code, with a search for lower electronic states, 2 runs (74 to 81 atoms): 40 to 54 s each on 16 vCPUs (AMD EPYC).", "RPBE single point on a slab in our DFT code, with a search for lower electronic states, 2 runs (74 to 81 atoms): 33 to 38 s each on 16 vCPUs (AMD EPYC).", "rev-vdW-DF2 force constants of an adsorbate by finite differences in our DFT code, 2 runs (81 atoms): 528 to 881 s each on 16 vCPUs (Intel Xeon)."]}